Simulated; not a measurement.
{"formula": "LiSrAlF6", "space_group": "P-31c", "property": "orbital make-up of the electronic states", "method": {"name": "r²SCAN, with Löwdin's projections of the states", "program": "our DFT code", "known_error": "In our tests on 61 crystals, our DFT code and VASP agreed within 0.05 eV on a centre and 1 point on a share nine times in ten, but another choice of orbitals often changes a share by 10 to 60% of itself, and typically moves a centre by 0.1 eV, or by 0.3 for an early metal's d and 0.7 for a metal's p."}, "notes": ["Our DFT code projects the states on free atoms' orbitals, made orthogonal by Löwdin's method, and our own script averages over energy, so counts and shares are approximate.", "A shell's centre is the mean energy of the middle 80% of its filled states, over all its element's atoms, and its marks are the means around their 10% and 90% points. Its count includes its share of the bonds, so a formally empty shell has one too.", "What a shell has below the lowest energy that is counted, as in the 2s bands of N, O and F, is left out, so its count can be short.", "Energies are from the valence-band top, and states are counted down to −12 eV. A shell may have gaps between its marks, so its centre is a mean and needn't be a level. Weight in a distant band can pull a mark far out, and the centre too.", "The shares of the highest filled and the lowest empty state are means over any states that are degenerate with them. Those within 0.3 eV can differ, since a flatter band nearby can outweigh that state.", "The empty d shell of Sr is projected on for the shares, and not for the counts.", "The d shell of Sr is wide enough to take in part of the neighbours' states, so its weight in the filled states can be too high.", "The remaining notes are on the crystal's structure and ground state.", "The gap of a halide in r²SCAN is typically 25 to 35% too narrow, by our tests."], "caution": "Some of these results are doubtful; see the notes after them.", "values": {"filled_shells": {"Al 3p": {"electrons_per_atom": 0.5, "centre_eV": -2.6, "lower_mark_eV": -2.9, "upper_mark_eV": -1.6}, "F 2p": {"electrons_per_atom": 5.7, "centre_eV": -1.27, "lower_mark_eV": -2.9, "upper_mark_eV": -0.1}}, "shares_within_0.3_eV_of_the_valence_band_top_percent": {"F 2p": 99, "Sr 4d": 1, "the rest": 1}, "shares_within_0.3_eV_of_the_conduction_band_bottom_percent": {"Sr 4d": 3, "F 2p": 2, "Al 3p": 1, "the rest": 95}, "shares_of_the_highest_filled_state_percent": {"F 2p": 99, "the rest": 1}, "shares_of_the_lowest_empty_state_percent": {"Sr 4d": 2, "the rest": 97}}, "structure": {"cell": {"a": 5.06, "c": 10.295}, "sites": [["Li", "2c", "1/3", "2/3", 0.25], ["Sr", "2b", 0, 0, 0], ["Al", "2d", "2/3", "1/3", 0.25], ["F", "12i", 0.029, 0.3862, 0.6491]], "relaxed_in": "r²SCAN", "starting_structure": "a calculated one from the Materials Project"}, "ground_state": {"method": "r²SCAN", "program": "our DFT code", "energy_above_hull_meV_per_atom": 0, "magnetic_order": "none"}, "notes_on_the_results": {"notes": ["The rest of the states lies in shells that aren't named, such as most elements' outer s, or in no orbital, as between the atoms. At the conduction-band bottom it is so large that the named shells are a poor description. Most metals' empty p shells aren't projected on, so their neighbours' counts and shares take in part of that weight."]}, "run_times": {"this_property": ["Our DFT code, r²SCAN single point with density of states, 2 runs (18 atoms, 108 k-points, 1,014-point k-mesh for the density of states): 12 to 14 s each on 16 vCPUs (AMD EPYC).", "Of these, the runs added for the analysis of the shells (methods run: r²SCAN) used 3.2 vCPU-minutes.", "Of these, the runs added for the analysis of the band edges (methods run: r²SCAN) used 3.7 vCPU-minutes.", "A calculation may also rest on runs that weren't added for it."]}}